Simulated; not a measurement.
{"formula": "SrAuAl4Ge2", "space_group": "R-3m", "property": "surface energy and work function", "of": {"face": "(0 0 0 1)", "termination": "half a plane of Sr, with Ge at 2.05 Å beneath it as cut"}, "method": {"name": "r²SCAN on a slab", "program": "dft", "known_error": "In our r²SCAN tests, work functions were 0.2 eV too low on average and up to 0.7 (37 faces of 16 crystals), and five elements' mean surface energies within 21% of measurement; compounds' are untested."}, "notes": ["The surface stress is rough: in our test on one face of a metal, it went from 0.8 to 1.9 N/m with the mesh and the thickness.", "The cut leaves half of one plane on each side, and a face that ends in a whole plane can have very different values.", "The cut breaks 19.5 Sr–Ge (3.18 Å) bonds per nm², for the two new faces together.", "The slab is bare and stoichiometric. A learned potential (PET-OMat) chose its cut and starting positions, from which r²SCAN relaxed it. A reconstruction may have been missed, and no other thickness was tried.", "The values leave out spin–orbit coupling."], "structure": {"cell": {"a": 4.213, "c": 33.104}, "sites": [["Sr", "3a", 0, 0, 0], ["Au", "3b", 0, 0, 0.5], ["Al", "6c", 0, 0, 0.1934], ["Al", "6c", 0, 0, 0.4209], ["Ge", "6c", 0, 0, 0.2714]], "relaxed_in": "r²SCAN", "starting_structure": "a calculated one, made by putting other elements into a structure from the Materials Project or the Crystallography Open Database and relaxing it with the learned potential PET-OMat", "slab": {"atoms": 16, "thickness_A": 11.0, "surface_cell": {"a": 4.21, "b": 7.3, "gamma": 90.0}}}, "values": {"surface_energy_J_per_m2": 1.02, "work_function_eV": 2.06, "tensile_surface_stress_averaged_over_directions_N_per_m": 0.5, "outer_atoms_move_out_from_slab_middle_A": {"Sr": -0.33}}, "ground_state": {"method": "r²SCAN", "program": "dft", "energy_above_hull_meV_per_atom": 0, "magnetic_order": "none"}, "run_times": {"this_property": ["The learned potential PET-OMat, first guess at the structure, which DFT may not use (8 atoms): 10 s on 4 vCPUs (AMD EPYC).", "The learned potential PET-OMat, screening and relaxations of candidate slabs, 3 runs (at most 112 atoms): from 21 s (1 face) to 4.4 min (14 faces) on 16 vCPUs, summing to 5.6 min.", "r²SCAN relaxation in a fixed cell, 4 runs (cell with vacuum): from 13 s (16 atoms, 45 k-points, 6 steps) to 83 s (24 atoms, 36 k-points, 6 steps) on 16 vCPUs, summing to 3.4 min.", "r²SCAN single point, 8 runs: from 13 s (16 atoms, 104 k-points, cell with vacuum) to 3.0 min (48 atoms, 35 k-points, cell with vacuum) on 16 vCPUs, summing to 8.5 min.", "Together these used 4.7 vCPU-hours.", "These runs were for 4 cuts of its faces together."]}}